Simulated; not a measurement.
{"material": "amorphous SiO₂/largely crystalline HfO₂ with an oxide layer of 50% Al and 50% Tm", "family": "dipole layers between amorphous silica and largely crystalline hafnia", "design": {"dopant": "Tm", "codopant": "Al", "share": 50}, "added_cations_1e14_per_cm2": {"Al": 3.63, "Tm": 3.63}, "method": "Learned potentials made this structure. NEP89 quenched the two films, and PET-MAD relaxed them, and then, with every mass set to 25 u, melted the middle of the stack at 5000 K, held it at 3200 K for 4.5 ps, cooled it to 1400 K in 9 ps and then to 100 K, and relaxed it. r²SCAN in our DFT code at 500 eV (PAW, Γ point, dipole correction) then relaxed it for up to 12 steps, towards 0.12 eV/Å. Atoms tagged 0 stayed where the potentials put them, and those tagged 2 moved as one body. The undoped stacks' and crystalline oxides' values were calculated beforehand in our DFT code, with the same PAW files. A threshold shift is the vacuum step of a blank, which is the same stack with a layer of HfO₂, less this stack's. The learned potential is poor for open 4f shells, so it melted Lu in place of Tm, and only the DFT relaxation tells the two apart. There Tm is trivalent, with its 4f electrons held in the core, so their levels are left out of the gap.", "check_against_measurements": "This method missed its check: for six elements, differences between mean shifts were 0.32 V off, where 0.25 was allowed and predicting no change gives 0.44. That supports a large change's direction, and not its size. The other quantities are unchecked. Measured with Al alone, in other stacks: +40 mV for each 10¹⁴/cm² (Suarez-Segovia et al., IEEE Electron Device Letters), and +0.12 V for 0.56 nm of its oxide (Zheng et al., IEEE Transactions on Electron Devices, 2022). No measured shift was compared for Tm.", "limits": "There is no silicon channel, gate metal or fixed charge, and the layer was put at the interface by hand. The potentials have no explicit long-range electrostatics. PET-MAD's energies favour large dipoles more than r²SCAN's do, so it probably exaggerates differences between layers. The slab's free faces can set its gap. The melt's height is fixed by an assumed volume for each oxide, which the added thickness mostly repeats.", "note": "This is one small glass. Its step scatters from glass to glass by 0.6 to 1.2 V, depending on the layer, so only the mean of many is a prediction. A state's shares are as our DFT code divides it among the atoms, and another division would give other shares.", "caution": "Some of these results are doubtful; see the notes after them.", "zero_of_the_shifts": "The blank only adds HfO₂ to HfO₂, which should shift nothing, yet its vacuum step lies 0.26 ± 0.05 V from that of the stack with no layer, for an unknown cause. So the zero of these shifts is unsure by about that much, and those from the blank were mostly more negative than the measured ones. This layer's mean shift is negative from the blank and positive from the stack with no layer, so the calculation doesn't show which way it moves a threshold.", "threshold_shift_of_all_cells_V": {"mean": -0.088, "standard_error": 0.086, "cells": 127, "mean_from_the_stack_with_no_layer": 0.173}, "r2SCAN": {"vacuum_step_hafnia_less_silica_eV": -3.031, "slab_gap_eV": 3.065, "highest_filled_state_shares": {"Si": 0.02, "O": 0.95, "Hf": 0.0, "Tm": 0.02, "Al": 0.01}, "lowest_empty_state_shares": {"Si": 0.0, "O": 0.4, "Hf": 0.6, "Tm": 0.0, "Al": 0.0}, "threshold_shift_V": 0.889, "largest_force_left_eV_per_angstrom": 0.058, "dopants": {"Al": {"effective_coordination_number": 4.24, "oxygen_bond_angstrom": 1.797, "share_of_its_oxygens_on_Si": 0.6, "share_of_its_oxygens_on_Hf": 0.4}, "Tm": {"effective_coordination_number": 4.92, "oxygen_bond_angstrom": 2.209, "share_of_its_oxygens_on_Si": 0.68, "share_of_its_oxygens_on_Hf": 0.41}}, "Si_O_Si_bridges": 37, "oxygens_on_one_Si": 22, "O_O_bonds": 0}, "structure_from_the_learned_potentials": {"cell_angstrom": [10.5, 10.5, 29.0], "elements": "Si Si O O O Si O Si Si O O Si O O Si O O O O O O Si O O Si Si Si Si O O O Si O O O O Si O Si O O O O O Si O O O Si O O Si O Si O O Si O O O Si O Si O O O O O Si O Si O Hf O Hf O O O O O O O O O Hf Hf Hf Hf O O O O O O O Hf Hf Hf O O O O O Hf Hf O O O O Hf O Hf O O O Hf O Hf Hf O Hf O O Hf O O O O Hf Hf Hf O Hf O O O O O Hf O Hf O O O Tm O Al Tm O Al O O Tm O O O O O Al O O Tm Al O", "tags": "11010011101110000100101101000010011000100000001101111100010111110011101111111111112121212122211211222122222122221212212212121221212111212111122211111111111111111111", "positions_angstrom": [[3.814, 5.811, 14.379], [5.666, 7.503, 9.563], [6.332, 1.3, 5.262], [9.486, 5.539, 15.512], [5.314, 8.679, 8.469], [4.929, 1.329, 6.116], [8.391, 0.946, 15.498], [7.891, 1.305, 12.003], [9.999, 9.004, 14.715], [9.841, 3.925, 6.989], [3.773, 2.486, 13.002], [8.86, 2.265, 14.719], [1.995, 5.165, 9.881], [1.359, 10.039, 5.508], [8.41, 9.022, 7.456], [3.289, 8.158, 5.689], [5.456, 6.79, 6.485], [6.357, 1.332, 12.459], [3.045, 9.826, 7.702], [9.927, 9.384, 7.027], [4.414, 6.564, 10.056], [8.284, 3.799, 7.451], [1.677, 2.951, 11.31], [0.643, 10.069, 14.75], [10.483, 0.13, 6.154], [8.876, 7.775, 12.947], [7.74, 1.018, 6.036], [6.879, 6.454, 7.18], [4.402, 2.863, 6.196], [0.426, 1.409, 7.024], [10.018, 4.449, 10.833], [3.821, 6.833, 6.468], [3.861, 0.31, 5.425], [7.447, 4.596, 11.592], [5.819, 9.081, 16.168], [8.003, 7.577, 6.851], [0.567, 2.962, 7.415], [3.082, 6.84, 7.946], [0.945, 3.937, 10.255], [7.867, 2.301, 7.023], [8.279, 9.181, 9.048], [9.19, 0.723, 5.283], [6.716, 6.516, 8.799], [3.444, 5.372, 5.841], [4.472, 10.071, 8.475], [1.948, 3.514, 6.841], [2.364, 3.633, 16.316], [2.068, 0.732, 12.887], [2.856, 9.693, 6.071], [3.329, 1.326, 15.502], [8.38, 2.263, 10.808], [3.33, 5.75, 9.133], [6.46, 8.275, 10.766], [4.29, 1.228, 16.797], [8.104, 3.951, 9.042], [0.556, 2.949, 9.033], [3.469, 4.04, 6.791], [10.312, 7.662, 13.752], [7.447, 10.14, 6.818], [9.35, 8.619, 16.182], [8.466, 3.869, 10.613], [4.307, 0.001, 10.046], [8.066, 4.848, 15.798], [8.523, 9.162, 13.889], [3.98, 4.497, 8.296], [5.157, 0.792, 7.649], [7.641, 6.871, 13.422], [8.142, 10.316, 11.4], [2.158, 2.335, 12.69], [7.414, 4.981, 6.755], [7.955, 8.954, 10.601], [8.992, 7.938, 11.355], [7.65, 1.061, 19.716], [6.062, 5.3, 19.599], [0.646, 6.418, 19.567], [1.626, 3.211, 13.964], [9.394, 7.816, 19.975], [7.536, 7.642, 17.956], [0.611, 4.923, 17.765], [2.349, 7.783, 20.008], [5.856, 2.52, 19.973], [2.467, 10.459, 19.663], [2.384, 9.548, 23.73], [9.334, 5.249, 19.634], [2.382, 2.864, 22.204], [0.826, 4.587, 15.432], [5.881, 8.113, 22.21], [9.506, 3.634, 18.378], [4.132, 6.709, 21.724], [5.934, 7.8, 20.053], [9.383, 9.544, 23.734], [7.632, 9.231, 21.917], [2.381, 1.488, 23.676], [9.333, 2.548, 20.098], [5.865, 10.46, 19.778], [4.134, 0.198, 23.301], [2.348, 3.805, 18.33], [9.488, 8.998, 18.226], [2.382, 6.738, 23.679], [0.632, 9.231, 21.914], [0.635, 6.71, 21.723], [2.188, 5.774, 14.598], [0.632, 3.981, 21.911], [5.882, 2.864, 22.204], [7.633, 0.197, 23.302], [2.38, 4.296, 23.73], [7.631, 6.711, 21.723], [0.606, 10.202, 18.003], [4.131, 1.46, 21.72], [7.633, 5.448, 23.303], [0.635, 1.459, 21.718], [9.382, 2.863, 22.204], [9.369, 10.478, 19.784], [5.884, 4.292, 23.733], [7.895, 4.582, 17.418], [4.132, 5.448, 23.305], [7.634, 1.459, 21.719], [4.113, 6.376, 19.574], [0.633, 5.447, 23.302], [9.383, 6.734, 23.677], [2.316, 9.0, 18.116], [4.133, 3.982, 21.916], [7.611, 10.206, 17.938], [9.382, 8.113, 22.208], [4.074, 4.929, 18.134], [4.136, 9.234, 21.913], [9.382, 1.483, 23.672], [4.487, 5.883, 12.92], [2.384, 8.114, 22.207], [5.862, 8.965, 18.307], [0.633, 0.198, 23.3], [5.793, 1.691, 16.477], [4.135, 1.147, 19.713], [7.735, 3.539, 14.817], [5.882, 9.542, 23.738], [3.933, 2.34, 17.978], [9.383, 4.294, 23.731], [2.473, 2.528, 20.074], [7.646, 6.47, 19.629], [0.685, 7.703, 18.033], [0.675, 1.032, 19.628], [5.884, 1.482, 23.671], [7.633, 3.982, 21.914], [5.88, 6.733, 23.679], [6.36, 5.072, 13.274], [2.284, 5.272, 19.811], [7.37, 1.036, 16.802], [7.378, 7.807, 15.484], [4.135, 7.844, 18.168], [2.361, 10.367, 14.512], [6.8, 5.772, 15.496], [0.653, 2.434, 18.248], [5.858, 3.756, 18.139], [10.041, 2.953, 15.593], [3.935, 9.685, 13.862], [2.744, 9.241, 16.104], [4.48, 4.351, 14.91], [4.248, 10.45, 17.812], [3.297, 3.067, 14.791], [4.426, 7.026, 15.237], [7.847, 2.227, 18.056], [4.477, 0.5, 12.116], [4.264, 8.71, 15.314], [8.958, 1.799, 13.188]]}, "structure_after_r2SCAN": {"cell_angstrom": [10.5, 10.5, 29.0], "elements": "Si Si O O O Si O Si Si O O Si O O Si O O O O O O Si O O Si Si Si Si O O O Si O O O O Si O Si O O O O O Si O O O Si O O Si O Si O O Si O O O Si O Si O O O O O Si O Si O Hf O Hf O O O O O O O O O Hf Hf Hf Hf O O O O O O O Hf Hf Hf O O O O O Hf Hf O O O O Hf O Hf O O O Hf O Hf Hf O Hf O O Hf O O O O Hf Hf Hf O Hf O O O O O Hf O Hf O O O Tm O Al Tm O Al O O Tm O O O O O Al O O Tm Al O", "tags": "11010011101110000100101101000010011000100000001101111100010111110011101111111111112121212122211211222122222122221212212212121221212111212111122211111111111111111111", "positions_angstrom": [[3.883, 5.369, 14.232], [5.661, 7.503, 9.552], [6.332, 1.3, 5.262], [9.556, 5.127, 15.416], [5.314, 8.679, 8.469], [4.929, 1.329, 6.116], [8.537, 0.467, 15.265], [8.108, 1.153, 11.913], [10.113, 8.493, 14.477], [9.841, 3.925, 6.989], [3.833, 2.2, 12.928], [8.982, 1.884, 14.672], [2.018, 5.138, 9.906], [1.359, 10.039, 5.508], [8.41, 9.022, 7.456], [3.289, 8.158, 5.689], [5.456, 6.79, 6.485], [6.57, 1.252, 12.383], [3.045, 9.826, 7.702], [9.927, 9.384, 7.027], [4.409, 6.578, 10.061], [8.284, 3.799, 7.451], [1.789, 2.828, 11.242], [0.764, 9.553, 14.475], [10.483, 0.13, 6.154], [8.908, 7.298, 12.74], [7.74, 1.018, 6.036], [6.879, 6.454, 7.18], [4.402, 2.863, 6.196], [0.426, 1.409, 7.024], [10.078, 4.33, 10.892], [3.821, 6.833, 6.468], [3.861, 0.31, 5.425], [7.521, 4.19, 11.597], [5.939, 8.626, 15.963], [8.003, 7.577, 6.851], [0.567, 2.962, 7.415], [3.082, 6.84, 7.946], [1.012, 3.876, 10.266], [7.867, 2.301, 7.023], [8.279, 9.181, 9.048], [9.19, 0.723, 5.283], [6.716, 6.516, 8.799], [3.444, 5.372, 5.841], [4.472, 10.071, 8.475], [1.948, 3.514, 6.841], [2.442, 3.153, 16.182], [2.16, 0.436, 12.709], [2.856, 9.693, 6.071], [3.388, 0.868, 15.337], [8.621, 2.032, 10.662], [3.336, 5.749, 9.133], [6.445, 8.294, 10.772], [4.4, 0.677, 16.579], [8.104, 3.951, 9.042], [0.556, 2.949, 9.033], [3.469, 4.04, 6.791], [10.382, 7.163, 13.486], [7.447, 10.14, 6.818], [9.515, 8.113, 15.965], [8.583, 3.66, 10.552], [4.328, -0.012, 10.037], [8.154, 4.421, 15.742], [8.602, 8.662, 13.731], [3.98, 4.497, 8.296], [5.157, 0.792, 7.649], [7.711, 6.372, 13.269], [8.337, 10.11, 11.469], [2.219, 2.046, 12.553], [7.414, 4.981, 6.755], [7.999, 8.831, 10.577], [8.945, 7.633, 11.174], [7.791, 0.45, 19.457], [6.184, 4.657, 19.419], [0.776, 5.774, 19.341], [1.638, 2.818, 13.885], [9.53, 7.14, 19.749], [7.688, 7.086, 17.74], [0.745, 4.371, 17.617], [2.496, 7.128, 19.795], [6.004, 1.865, 19.741], [2.613, 9.814, 19.432], [2.535, 8.824, 23.503], [9.497, 4.571, 19.468], [2.533, 2.14, 21.978], [0.918, 4.197, 15.356], [6.032, 7.389, 21.983], [9.65, 2.996, 18.126], [4.283, 5.986, 21.497], [6.079, 7.137, 19.823], [9.534, 8.82, 23.508], [7.782, 8.508, 21.691], [2.532, 0.764, 23.45], [9.464, 1.871, 19.851], [6.009, 9.811, 19.58], [4.285, -0.525, 23.075], [2.488, 3.207, 18.18], [9.625, 8.375, 18.009], [2.533, 6.014, 23.453], [0.783, 8.508, 21.688], [0.786, 5.987, 21.496], [2.279, 5.399, 14.578], [0.783, 3.258, 21.685], [6.033, 2.141, 21.978], [7.784, -0.526, 23.076], [2.531, 3.573, 23.504], [7.782, 5.988, 21.497], [0.737, 9.604, 17.775], [4.282, 0.737, 21.494], [7.784, 4.724, 23.076], [0.786, 0.736, 21.492], [9.533, 2.14, 21.977], [9.495, 9.825, 19.552], [6.034, 3.569, 23.507], [8.012, 4.153, 17.374], [4.283, 4.724, 23.079], [7.784, 0.736, 21.493], [4.255, 5.776, 19.357], [0.784, 4.724, 23.076], [9.534, 6.011, 23.451], [2.446, 8.396, 17.873], [4.284, 3.258, 21.69], [7.735, 9.644, 17.702], [9.533, 7.39, 21.982], [4.199, 4.353, 17.941], [4.286, 8.51, 21.686], [9.533, 0.76, 23.446], [4.472, 5.304, 12.746], [2.534, 7.39, 21.981], [6.002, 8.364, 18.105], [0.784, -0.525, 23.074], [5.896, 1.13, 16.228], [4.282, 0.516, 19.477], [7.802, 3.08, 14.824], [6.033, 8.818, 23.512], [4.069, 1.776, 17.773], [9.534, 3.571, 23.505], [2.634, 1.862, 19.875], [7.803, 5.778, 19.348], [0.827, 7.102, 17.817], [0.815, 0.385, 19.393], [6.034, 0.758, 23.445], [7.784, 3.258, 21.688], [6.03, 6.009, 23.453], [6.371, 4.54, 13.221], [2.421, 4.633, 19.65], [7.463, 0.443, 16.539], [7.492, 7.322, 15.287], [4.271, 7.266, 17.952], [2.452, 9.967, 14.259], [6.873, 5.307, 15.432], [0.828, 1.841, 18.074], [5.984, 3.17, 17.915], [10.059, 2.552, 15.724], [4.062, 9.334, 13.682], [2.864, 8.746, 15.893], [4.542, 3.94, 14.854], [4.399, 9.897, 17.598], [3.357, 2.652, 14.688], [4.605, 6.621, 14.945], [7.957, 1.664, 17.793], [4.682, 0.298, 12.056], [4.388, 8.291, 15.078], [9.189, 1.644, 13.1]]}, "notes_on_the_results": {"known_limit": "Where our DFT code holds a lanthanide's 4f shell in the core, it uses pslibrary's PAW files with an added f projector. That projector was set by agreement with VASP, so a repeat in VASP isn't wholly independent. "}, "run_times": ["melt and quench of 2 cells with the learned potential PET-MAD, 64 runs (164 atoms): 3,037 to 5,929 s each on 4 vCPUs (AMD EPYC, Intel Xeon).", "r²SCAN relaxation in our DFT code, 127 runs (164 atoms): 94 to 840 s each on 16 vCPUs (AMD EPYC, Intel Xeon).", "HSE06 single point in our DFT code, 4 runs (164 atoms): 530 to 1,198 s each on 16 vCPUs (AMD EPYC, Intel Xeon)."]}